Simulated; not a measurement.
{"formula": "BaGa2As2", "space_group": "P2_1/c", "property": "point defect", "of": {"defect": "Te on As's site", "site": ["As", "4e", 0.2351, 0.6805, 0.0488]}, "method": {"name": "DD-RSH-CAM supercell at one k-point, with the atoms held where r²SCAN+rVV10 left them after a search in PBEsol, and corrected for its size", "program": "VASP 6.6.1, with our DFT code for the band gap and the permittivities, and pydefect 0.10.1 for the correction", "known_error": "Seventeen donors' levels were 0.19 eV from measured ones on average, but the six deeper than 0.1 eV were 0.4 off and the worst 1.7."}, "notes": ["Charges from +1 to −1 were calculated, in a supercell of 60 atoms whose images lie 9.9 Å apart. There, at one mean-value k-point, away from Γ, VASP relaxed twelve defect structures with PBEsol, and then, with r²SCAN+rVV10, the best at each charge that the defect held. A relaxation stops, often at its first step in the second functional, once it is predicted to gain under 4 meV more in the first or 8 meV in the second, and that gain is counted. One that runs out of steps may have up to 50 meV left. The size correction (after Kumagai and Oba) uses a static permittivity of 18 to 21 by axis. Of two sites it is on the one that is lowest at a charge of +1, by 0.03 eV in PBEsol. Its other charges were started only there, and on another site its levels may differ.", "Only the nearest neighbours are listed, so longer bonds may be left out.", "The remaining notes are on the crystal's structure and ground state.", "The gap in r²SCAN+rVV10 is typically 20 to 30% too narrow, by our tests."], "caution": "Some of these results are doubtful; see the notes after them.", "structure": {"cell": {"a": 7.475, "b": 9.888, "c": 7.627, "beta": 115.39}, "sites": [["Ba", "4e", 0.0867, 0.1009, 0.2808], ["Ga", "4e", 0.4378, 0.0137, 0.7593], ["Ga", "4e", 0.4446, 0.7101, 0.8691], ["As", "4e", 0.2351, 0.6805, 0.0488], ["As", "4e", 0.2881, 0.1106, 0.9695]], "relaxed_in": "r²SCAN+rVV10", "starting_structure": "a measured one from the Crystallography Open Database"}, "values": {"host_band_gap_eV": 1.71, "stable_charges": [1, -1], "further_charges_may_be_stable": true, "transition_levels": [{"charges": "+1/-1", "above_valence_band_eV": 1.62, "below_conduction_band_eV": 0.09}]}, "ground_state": {"method": "r²SCAN+rVV10", "program": "our DFT code", "energy_above_hull_meV_per_atom": 0, "magnetic_order": "none"}, "notes_on_the_results": {"notes": ["VASP then ran DD-RSH-CAM on three of the defect's structures and on the perfect cell, with the atoms held. Those are the states that were stable in r²SCAN or might become so, and the hybrid hasn't tested any other charge. The valence-band top is the perfect cell's highest level, moved by r²SCAN's step from its k-point to the true top, and the gap of 1.7 eV is DD-RSH-CAM's by our DFT code. DD-RSH-CAM's share of exact exchange falls from 100% at short range to 9% at long range, which is the inverse of the crystal's electronic permittivity, and is half way between at 0.4 Å.", "As the Fermi level rises through the gap, the defect's charge goes from +1 to −1. (+1/−1) lies 1.62 eV above the valence-band top and 0.09 eV below the conduction-band bottom. It takes more than one electron at once, but there the charge 0 lies 0.02 eV higher, so near that a negative U isn't shown.", "Counting from the valence-band top, the study from r²SCAN+rVV10's energies, in HSE06's gap of 1.7 eV, has (+1/−1) at 1.51 eV. That puts (+1/−1) 0.22 eV below HSE06's conduction-band bottom.", "At a charge of +1, it has 3 Ga at 2.73 to 2.82 Å, where As had 3 Ga at 2.50 to 2.54 Å. At a charge of −1, it has 3 Ga at 2.70 to 2.90 Å, where As had 3 Ga at 2.50 to 2.54 Å.", "The level (+1/−1) lies so near the conduction-band bottom that the charge −1 may not be stable.", "The remaining notes are on the crystal's structure and ground state.", "Learned potentials relaxed some other structures of this formula and put them higher, and DFT didn't calculate them, so one may still be lower."]}, "run_times": {"this_property": ["Our DFT code, r²SCAN DFPT permittivity and Born charges with their ground state (20 atoms, 45 k-points, 144-point k-mesh for the density and further k-points of its own for the field's response): 4.7 min on 16 vCPUs (AMD EPYC).", "Our DFT code, RPA@r²SCAN dielectric matrix at one q-point with its ground state (20 atoms, 2 k-points, 2,125 empty bands, 100 eV screening cutoff): 1.7 min on 16 vCPUs (AMD EPYC).", "Our DFT code, DD-RSH-CAM single point (20 atoms, 45 k-points): 4.6 min on 32 vCPUs (AMD EPYC).", "Our DFT code, DD-RSH-CAM's screened stand-in single point with band energies (20 atoms, 45 k-points, bands at 4 k-points): 8.0 min on 32 vCPUs (AMD EPYC).", "Our DFT code, r²SCAN single point, 2 runs (20 atoms): 14 s (3×3×3 k-mesh) and 37 s (90 k-points) on 4 vCPUs.", "Our DFT code, r²SCAN single point with band energies, 4 runs (20 atoms): from 20 s (3×3×3 k-mesh, bands at 26 k-points) to 63 s (3×3×3 k-mesh, bands at 44 k-points) on 4 vCPUs, summing to 2.4 min.", "Our DFT code, r²SCAN single point with band energies, 2 runs (20 atoms, 3×3×3 k-mesh): 9 s (bands at 17 k-points) and 13 s (bands at 44 k-points) on 16 vCPUs (AMD EPYC).", "Our DFT code, HSE06 single point with band energies (20 atoms, 3×3×3 k-mesh, bands at 4 k-points): 3.0 min on 32 vCPUs (AMD EPYC).", "Our DFT code, r²SCAN DFPT Γ-point phonons, permittivity and Born charges with their ground state (20 atoms, 45 k-points, 144-point k-mesh for the density and further k-points of its own for the field's response): 14 s on one H100 GPU.", "pydefect, finite-size charge corrections, 13 runs: 2 to 3 s each on 4 vCPUs (AMD EPYC), summing to 38 s.", "Its runs, timed or not, include those on the perfect crystal, and the semilocal search for the defect's structures."]}}